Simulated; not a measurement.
{"formula": "VRh5Al4", "space_group": "P4/mmm", "property": "electric field gradients and quadrupole couplings", "method": {"name": "r²SCAN", "program": "dft", "known_error": "In our tests on 74 crystals, none a known magnet or with a U, 83 quadrupole couplings lay typically 10% from the measured ones, but small ones can be far off, and in four salts with nearly degenerate d orbitals Fe's Mössbauer splittings were mostly 1.6 to 3 times too large."}, "notes": ["The gradients are for atoms at rest. Vzz is the tensor's principal value of largest size. A coupling is the size of eQVzz/h, for the isotope's tabulated quadrupole moment Q (Stone, IAEA, INDC(NDS)-0833, 2021). A site's number counts its element's sites in the structure's order.", "The remaining notes are on the crystal's structure and ground state.", "r²SCAN can give a metal moments that are too large, or that the real one lacks, and can choose the wrong order."], "caution": "Some of these results are doubtful; see the notes after them.", "structure": {"cell": {"a": 2.924, "c": 15.594}, "sites": [["V", "1a", 0, 0, 0], ["Rh", "1d", 0.5, 0.5, 0.5], ["Rh", "2h", 0.5, 0.5, 0.1104], ["Rh", "2h", 0.5, 0.5, 0.3065], ["Al", "2g", 0, 0, 0.2063], ["Al", "2g", 0, 0, 0.4024]], "relaxed_in": "r²SCAN", "starting_structure": "a calculated one from the Alexandria database"}, "values": {"sites": {"V": {"Vzz_1e21_V_per_m2": 1.21, "asymmetry": 0.04, "isotope": "51V", "quadrupole_coupling_size_MHz": 1.52, "highest_NQR_line_MHz": 0.325}, "Rh1": {"Vzz_1e21_V_per_m2": 2.41, "asymmetry": 0.0}, "Rh2": {"Vzz_1e21_V_per_m2": null}, "Rh3": {"Vzz_1e21_V_per_m2": 2.33, "asymmetry": 0.01}, "Al1": {"Vzz_1e21_V_per_m2": -0.32, "asymmetry": 0.04, "Vzz_axis": "along c", "isotope": "27Al", "quadrupole_coupling_size_MHz": 1.15, "highest_NQR_line_MHz": 0.344}, "Al2": {"Vzz_1e21_V_per_m2": 0.02}}}, "ground_state": {"method": "r²SCAN", "program": "dft", "energy_above_hull_meV_per_atom": 19, "magnetic_order": "antiferromagnetic"}, "notes_on_the_results": {"notes": ["In 10²¹ V/m², Vzz comes out as +0.36 (asymmetry 0.93) at Rh2. That isn't given as a value, since it changes much with the k-points.", "At Al2, a coarser mesh of k-points changes the gradient by 46%.", "By Löwdin's projections, Al1's p orbital along the axis of Vzz holds 0.79 electrons, and the two across it 0.72 each on average; Al2's p orbital along the axis of Vzz holds 0.73 electrons, and the two across it 0.72 each on average. These counts move charge from anions to cations, so they compare only between sites with like neighbours, and to about 0.03 electron. In our tests an imbalance of under 0.2 electron followed the gradient poorly.", "At V, Rh1 and Rh3, a coarser mesh of k-points may change the gradient by up to a quarter, or by 0.04 × 10²¹ V/m² where it is small.", "At Al2 the asymmetry comes out as 0.33, and 27Al's coupling and highest NQR line as 0.066 and 0.019 MHz. Only Vzz is given as a value, and it shows only that the gradient is near zero, since in a metal so small a one may be mostly the k-mesh's noise.", "The gradients are those of the magnetic state, whose order, uneven filling of the orbitals or slight distortion can give a site a gradient or an asymmetry that the structure's symmetry forbids. Where it makes a site's atoms differ, the largest is given. Vzz runs from −0.34 to +0.36 at Rh2. An NQR line leaves out the hyperfine field of that order, which would split it.", "Where the asymmetry is near 1, Vzz's sign and axis say little.", "The remaining notes are on the crystal's structure and ground state.", "In its magnetic order, a distortion shifts atoms by up to 0.04 Å, which is averaged out in the structure that is given."]}, "run_times": {"this_property": ["r²SCAN single point with electric field gradients, 2 runs (40 atoms, spin-polarised): 2.3 min (96 k-points) and 5.4 min (225 k-points) on 16 vCPUs (AMD EPYC).", "r²SCAN single point (40 atoms, 192 k-points, spin-polarised): 5.4 min on 16 vCPUs (AMD EPYC).", "Together these used 3.5 vCPU-hours."]}}